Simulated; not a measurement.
{"formula": "CaCdSn2Se4", "space_group": "P2/m", "property": "point defect", "of": {"defect": "Cr on Cd's site"}, "method": {"name": "HSE06 supercell at one k-point, with the atoms held where r²SCAN+rVV10 left them after a search in PBEsol, and corrected for its size", "program": "VASP 6.6.1, with our DFT code for the band gap and the permittivities, our DFT code for the step to the valence-band top, and pydefect 0.10.1 for the correction", "known_error": "Twelve levels of V to Ni in five semiconductors, none an oxide or halide, lay 0.2 eV too near the valence band on average and up to 0.75; those tests had no host whose gap r²SCAN closes. Any check of this hybrid's levels against measurement, here or in the notes, used r²SCAN's step from the supercell's highest filled level to the valence-band top. None was repeated with the hybrid's own step, which is used here. That step is calculated in our DFT code, and is taken to be the same in VASP."}, "notes": ["Charges from +4 to −2 were calculated, in a supercell of 48 atoms whose images lie 11.0 Å apart. There, at one mean-value k-point, away from Γ, VASP relaxed 44 defect structures with PBEsol, and then, with r²SCAN+rVV10, the best at each charge that the defect held. A relaxation stops, often at its first step in the second functional, once it is predicted to gain under 4 meV more in the first or 8 meV in the second, and that gain is counted. One that runs out of steps may have up to 50 meV left. The size correction (after Kumagai and Oba) uses a static permittivity of 91 to 124 by axis, from our DFT code's perturbation theory with r²SCAN. That functional gives this crystal next to no gap, so the permittivity is a rough one, from a coarse k-mesh that avoids the points of high symmetry, and with the response to a field in HSE06.", "Where Cr has a partly filled d or f shell, its levels are less sure, since its structures and spins come from semilocal functionals, and a hybrid too can misplace such a shell.", "Only the nearest neighbours are listed, so longer bonds may be left out.", "The values leave out spin–orbit coupling."], "caution": "Some of these results are doubtful; see the notes after them.", "structure": {"cell": {"a": 7.232, "b": 4.174, "c": 7.271, "beta": 109.65}, "sites": [["Ca", "1a", 0, 0, 0], ["Cd", "1e", 0.5, 0.5, 0], ["Sn", "1f", 0, 0.5, 0.5], ["Sn", "1g", 0.5, 0, 0.5], ["Se", "2m", 0.2599, 0, 0.764], ["Se", "2n", 0.2494, 0.5, 0.2411]], "relaxed_in": "r²SCAN+rVV10", "starting_structure": "a calculated one from the Alexandria database"}, "values": {"host_band_gap_eV": 0.27, "stable_charges": [1, 0], "transition_levels": [{"charges": "+1/0", "above_valence_band_eV": null, "below_conduction_band_eV": null}]}, "ground_state": {"method": "r²SCAN+rVV10", "program": "our DFT code", "energy_above_hull_meV_per_atom": 81, "magnetic_order": "none"}, "notes_on_the_results": {"notes": ["VASP then ran HSE06 on four of the defect's structures and on the perfect cell, with the atoms held. Those are the states that were stable in r²SCAN or might become so, with any other spin that lay lowest in PBEsol but that neither of the two could hold, and the hybrid hasn't tested any other charge. The valence-band top is the perfect cell's highest level, moved by HSE06's own step from its k-point to the true top, and the gap of 0.3 eV is HSE06's by our DFT code. The step from the perfect cell's highest filled level to the valence-band top is 0.58 eV, by two HSE06 runs in our DFT code on r²SCAN+rVV10's structures: the perfect supercell at its one k-point, and the crystal's own cell on a k-mesh. Having only one k-point shifts that level, usually downwards through the exact exchange, and counting the step from it cancels that error.", "A carrier that is widely spread in r²SCAN isn't shown to be localised in the hybrid. In so small a cell its exchange with itself and the size correction then make its level too deep, so that isn't settled.", "As the Fermi level rises through the gap, the defect's charge goes from +1 to 0. (+1/0) isn't settled, and came out 0.02 eV above the valence-band top and 0.26 eV below the conduction-band bottom. No negative state was found to be stable in the gap.", "Counting from the valence-band top, the study from r²SCAN+rVV10's energies, in the same gap, has (+1/0) not settled.", "At a charge of +1, with three unpaired electrons and 86% of the atoms' spin on one Cr, it has 6 Se at 2.62 to 2.80 Å, where Cd had 6 Se at 2.88 to 2.91 Å. At a charge of 0, with four unpaired electrons and 94% of the atoms' spin on one Cr, it has 6 Se at 2.68 to 2.89 Å, where Cd had 6 Se at 2.88 to 2.91 Å.", "In HSE06 some of the charge is in a band at a charge of +4 and +2, so those are left out.", "The remaining notes are on the crystal's structure and ground state.", "The ground state's bands, in r²SCAN+rVV10, touch or overlap only slightly, and that functional can close a real gap."]}, "run_times": {"this_property": ["Our DFT code, r²SCAN single point, 2 runs (8 atoms): 12 s (48 k-points) and 30 s (200 k-points) on 4 vCPUs (Intel Xeon).", "Our DFT code, r²SCAN single point with band energies, 2 runs (8 atoms, 120 k-points): 12 s (bands at 193 k-points) and 49 s (bands at 951 k-points) on 16 vCPUs.", "Our DFT code, r²SCAN single point with band energies, 2 runs (8 atoms): 22 s (120 k-points, bands at 10 k-points) and 24 s (96 k-points, bands at 4 k-points) on 4 vCPUs (Intel Xeon).", "Our DFT code, HSE06 single point with band energies, 2 runs (8 atoms, 80 k-points): 1.9 min (bands at 2 k-points) and 3.8 min (bands at 5 k-points) on 16 vCPUs.", "Our DFT code, r²SCAN DFPT permittivity and Born charges with their ground state (8 atoms, 48 k-points): 2.9 min on 16 vCPUs (Intel Xeon).", "Our DFT code, HSE06 DFPT permittivity and Born charges with their ground state (8 atoms, 48 k-points): 14 min on 32 vCPUs (Intel Xeon).", "Our DFT code, r²SCAN DFPT Γ-point phonons with their ground state (8 atoms, 48 k-points): 8.3 min on 16 vCPUs (Intel Xeon).", "pydefect, finite-size charge corrections, 45 runs: 2 to 3 s each on 4 vCPUs (AMD EPYC), summing to 1.9 min.", "Our DFT code, HSE06 single point of the perfect supercell for the step to the valence-band top (48 atoms, 1 k-point): 12 s on 16 vCPUs (Intel Xeon).", "Our DFT code, HSE06 single point with band edges for the step to the valence-band top (8 atoms, 96 k-points): 11 s on 16 vCPUs (Intel Xeon).", "Its runs, timed or not, include those on the perfect crystal, and the semilocal search for the defect's structures."]}}